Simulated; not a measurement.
{"formula": "La3BO3N2", "space_group": "Pnma", "property": "quasiparticle band gap", "method": {"name": "G₀W₀ from r²SCAN, without phonons or spin–orbit coupling, but for the values that name the coupling", "program": "dft", "known_error": "In our tests on 25 oxides such as SnO₂, CaO and LaAlO₃, G₀W₀ from r²SCAN missed 12 measured band gaps by 0.4 eV on average, either way, and lay 0.3 above 13 edges of absorption."}, "notes": ["For the gap with spin–orbit coupling, each band edge is moved as the coupling moves it in r²SCAN.", "The DFT code gives the quasiparticle levels, and our own scripts extrapolate them in plane waves and k-points and interpolate them onto a denser mesh of k-points."], "values": {"band_gap_eV": 2.38, "gap_type": "direct", "valence_top_at": "Γ", "conduction_bottom_at": "Γ", "least_direct_gap_eV": 2.38, "numerical_error_eV": 0.08, "quasiparticle_weight_at_valence_top": 0.77, "quasiparticle_weight_at_conduction_bottom": 0.82, "gap_between_the_same_states_in_r²SCAN_eV": 1.5, "gap_between_the_same_states_with_bare_exchange_eV": 8.9, "band_gap_with_spin_orbit_eV": 2.38, "least_direct_gap_with_spin_orbit_eV": 2.38}, "structure": {"cell": {"a": 12.721, "b": 3.706, "c": 11.029}, "sites": [["La", "4c", 0.1146, 0.25, 0.1101], ["La", "4c", 0.1275, 0.25, 0.7253], ["La", "4c", 0.3844, 0.25, 0.9172], ["B", "4c", 0.2902, 0.25, 0.4181], ["O", "4c", 0.4032, 0.25, 0.4211], ["O", "4c", 0.4464, 0.25, 0.7102], ["O", "4c", 0.4668, 0.25, 0.1102], ["N", "4c", 0.2329, 0.25, 0.5319], ["N", "4c", 0.2384, 0.25, 0.3002]], "relaxed_in": "r²SCAN", "starting_structure": "a calculated one from the Materials Project"}, "ground_state": {"method": "r²SCAN", "program": "dft", "energy_above_hull_meV_per_atom": 7, "band_gap_eV": 1.5, "magnetic_order": "none"}, "notes_on_the_results": {"notes": ["On 12 k-points, with the screening and the empty bands cut off at 100 eV, G₀W₀'s gap is an unconverged 1.97 eV. Extrapolating the mesh, from 6 and 12 points, changes that by 0.00 eV. Extrapolating the basis, by runs with harder PAW files and cutoffs of up to 260 eV on a coarser mesh, and by a remainder that is fitted to higher cutoffs in small cells, changes it by +0.41 eV. The numerical error is about ±0.08 eV, mostly from the basis.", "Spin–orbit coupling changes r²SCAN's gap by under 0.02 eV."]}, "run_times": {"this_property": ["G₀W₀@r²SCAN quasiparticle energies with their ground state, 3 runs (36 atoms): from 70 s (6 k-points, 1,309 bands, 100 eV screening cutoff) to 3.1 min (12 k-points, 1,309 bands, 100 eV screening cutoff) on 16 vCPUs (AMD EPYC), summing to 6.0 min.", "G₀W₀@r²SCAN quasiparticle energies with their ground state, 2 runs (36 atoms, 3 k-points): 1.8 min (1,309 bands, 100 eV screening cutoff) and 2.7 min (1,398 bands, 105 eV screening cutoff) on 4 vCPUs.", "G₀W₀@r²SCAN quasiparticle energies with their ground state (36 atoms, 3 k-points, 5,078 bands, 260 eV screening cutoff): 6.7 min on 60 vCPUs (Intel Xeon).", "r²SCAN single point with band energies (36 atoms, 20 k-points, bands at 5 k-points): 51 s on 4 vCPUs (Intel Xeon).", "r²SCAN+SOC single point with band energies (36 atoms, 20 k-points, with a search for the band edges over many further k-points): 42 s on 16 vCPUs (AMD EPYC).", "Together these used 8.9 vCPU-hours."]}}